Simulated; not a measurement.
{"formula": "MnSiO3", "space_group": "P2_1/c", "property": "the elastic constants, and the bulk, shear and Young's moduli", "method": {"name": "small strains, starting from the crystal as relaxed in BEEF-vdW", "program": "VASP 6.6.1", "run_in": "BEEF-vdW", "as_run": ["VASP strained the relaxed crystal, in BEEF-vdW."], "by_quantity": ["bulk modulus: BEEF-vdW, Hill's mean"], "in_general": "The cell is strained slightly along each independent direction, its atoms are relaxed, and the elastic constants are read from the stresses, in the ground state's own method and magnetic order. The moduli are Hill's means for a dense polycrystal at 0 K. They say how a perfect crystal gives at first, and nothing of when it yields or breaks. Our DFT code, VASP or ABINIT gives the forces and stresses, and our own scripts fit the constants to them. Outside our DFT code they also relax the atoms, and they correct VASP's stress for its cutoff."}, "notes": ["VASP strained the relaxed crystal, in BEEF-vdW."], "caution": "Some of these results are doubtful; see the notes after them.", "values": {"bulk_modulus_in_GPa": 73, "shear_modulus_in_GPa": 40, "Young's_modulus_in_GPa": 101}, "structure": {"cell": {"a": 9.667, "b": 9.524, "c": 5.404, "beta": 101.06}, "sites": [["Mn", "4e", 0.2498, -0.0044, 0.499], ["Mn", "4e", 0.25, 0.6373, 0.4993], ["Si", "4e", 0.0481, 0.1669, 0.7791], ["Si", "4e", 0.4522, 0.1668, 0.2227], ["O", "4e", 0.0996, 0.2298, 0.067], ["O", "4e", 0.1248, 0.6622, 0.7799], ["O", "4e", 0.1256, 0.0171, 0.7598], ["O", "4e", 0.3749, 0.6622, 0.2185], ["O", "4e", 0.3749, 0.0166, 0.2393], ["O", "4e", 0.4004, 0.2686, 0.4363]], "relaxed_in": "BEEF-vdW", "starting_structure": "a measured one from the Crystallography Open Database"}, "notes_on_the_results": {"notes": ["Elastic constants in GPa (atoms relaxed under strains of about 1%, x along a and y in the plane of a and b): C₁₁ = 160, C₁₂ = 64.0, C₁₃ = 64.2, C₂₂ = 97.7, C₂₃ = 53.7, C₃₃ = 152, C₄₄ = 43.4, C₅₅ = 52.9, C₆₆ = 43.6, C₁₅ = −31.7, C₂₅ = −23.4, C₃₅ = −50.0, C₄₆ = −12.9.", "A polycrystal, by Hill's mean: bulk modulus 72.8 GPa, shear modulus 39.7 GPa, Young's modulus 101 GPa, Poisson's ratio 0.27. The crystal is so anisotropic that the mean is only a rough guide, since Reuss's and Voigt's bounds put the bulk modulus between 59.7 and 86.0 GPa."]}, "run_times": {"this_calculation": ["The learned potential PET-OMat, finite-difference Hessian to precondition DFT's relaxation, 9 runs (40 atoms): 19 to 30 s each on 4 vCPUs (AMD EPYC), summing to 3.2 min.", "VASP, BEEF-vdW relaxation in a fixed cell for the elastic constants, 9 runs (40 atoms, 45 k-points, spin-polarised): from 14 min (2 steps) to 62 min (6 steps) on 32 vCPUs, summing to 5.9 h.", "Together these used 188 vCPU-hours."]}}